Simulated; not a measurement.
{"property": "capture of carriers at a defect's level", "host": "wurtzite GaN", "formula": "GaN", "space_group": "P6_3mc", "defect": "Si on a site of N", "symbol": "Si_N", "level": "(+5/+4)", "method": "Every value is calculated by DFT, and not measured, in our plane-wave PAW DFT code. Each is under its method's name: the screened hybrid HSE06; DD-r²SCAN, which is r²SCAN with a share of 1/ε∞ = 0.184 of unscreened exact exchange; the middle-range hybrid HISS; or plain r²SCAN, whose gap is too narrow. The cell has 156 sites, on r²SCAN's lattice, with one mean-value k-point and smooth cutoffs centred on 480 eV (HSE06 and HISS) and 510 eV (DD-r²SCAN and r²SCAN). Each charge's start came from a search of many sites, shapes and spins in r²SCAN and HSE06. HSE06 relaxed those starts. To find two states that a downhill path joins, one charge's structure is then given the other charge and relaxed. Each method relaxed both states at those spins, and followed each along the line through the minima, with closed shells kept unpolarised. Lower electronic states were searched for at both minima's structures, and not at the other points. The points take a looser SCF tolerance than the default, which moved a test's energy by under 0.2 meV. Where the carrier leaves its orbital on the defect, the difference of the two curves is extended as a straight line. Levels have Kumagai and Oba's correction (Phys. Rev. B 89, 195205), and count from that method's own band edges. The ions beyond the cell are added, as a second vibration that a point charge displaces, to the relaxation energies, Huang–Rhys factors, light, barriers and cross-sections. Cross-sections follow Alkauskas, Yan and Van de Walle (Phys. Rev. B 90, 075202), on each method's anharmonic curves. All take HSE06's electron–phonon coupling with the bands within 26 meV of the edge, uncorrected for the cell's charge, and a point charge's Sommerfeld factor at HSE06's harmonic mean mass. That analysis is by our own code. There is no spin–orbit coupling, dispersion term, vibrational entropy or narrowing of the gap by vibrations.", "lab_check": {"result": "This kind missed most of the marks that were set before it was compared with measurements. Only its levels passed. The figures are HSE06's, mostly for Si, Ge and GaN, and no gate oxide or silicon nitride was checked.", "levels": "Passed in HSE06 and DD-r²SCAN, and missed in the other two. 55 of 57 were found, and missed by 0.13 eV on average (10% of the gap), and by up to 0.67. DD-r²SCAN's missed by 0.13, HISS's by 0.18 and r²SCAN's by 0.28. Differences within a host missed by 0.14 eV, which is 90% of their mean size, though those over 0.2 eV had the right sign in 93% of pairs. The only three in oxides (Ga₂O₃ and ZnO) were all about 0.4 eV too shallow (34 to 71% of their depth). HSE06's gaps of GaN and AlN are 8% too narrow, and the other hybrids' 5 to 16% too wide. Oxides' gaps may be further off.", "relaxation_energies": "Missed. 20 were too large by 0.17 eV on average (53% of the measured mean), as an offset and not a factor, and the other hybrids' were larger still. In GaN about 0.07 eV of that comes from how the measured ones are defined. Changes within a host were good to 28%, and those over 0.1 eV had the right sign in 96% of pairs. Ten phonon energies were 37% too low, largely as they leave out the ions beyond the cell.", "light": "Missed. All 16 energies were too low, by 0.45 eV on average (17%; DD-r²SCAN's missed by 12% and HISS's by 11%) and by up to 1.3 in ZnO, though changes over 0.2 eV within a host all had the right sign. Ten widths in GaN were within 11% on average, but their order was unreliable.", "cross_sections": "Missed badly. 30 of 44 got a value. The 16 that release under three times their relaxation energy were off by a median factor of 10, and by up to 10⁵. The other 14 were off by a median factor of about 6,000, and by up to 10¹⁰ or more, nearly all too low, as were all 7 at attractive centres.", "barriers": "Missed. The cross-sections' own had a value for only 11, which missed by 0.02 eV on average, or as much as their size. Of the 16 classical barriers on the curves, 8 were under 0.1 eV, and the rest were 0.12 to 2.3 eV. So a high barrier or a small cross-section here doesn't show that the real capture is slow."}, "known_error": "A random sample, of 69 levels of 25 defects, was repeated in HSE06 in a cell about twice as large, at one k-point. In gaps over 2 eV the levels moved by 0.3% of the gap on average, the relaxation energies by 1.5% of their mean and the barriers by 5% of theirs. In narrower gaps those were 1.3%, 7% and 27%, the last mostly in a few cases. Cross-sections typically moved under twofold, but at worst by over 10⁵ (in Ge). By the later, fuller set of those repeats, about one in nine distances between the minima, and one in seven Huang–Rhys factors, moved by 10% or more. Searching 26 crossings in all coordinates changed their barriers by about 20% of their mean, and lowered 5 by over 0.1 eV. In a small cell, VASP's HSE06 repeated 172 sums of the two relaxation energies to 0.3% of their mean in the wider gaps, and to 0.5% in the narrower. In one more it ended in another electronic state, and was 55% higher. A barrier that rests on an extended curve is rough. Searching 47 defects again, with three times the random moves, found a state that was over 0.1 eV lower at 5 of their 154 stable charges (3%), all in oxides.", "definitions": "Q is the mass-weighted distance along the straight line from the higher charge's minimum (x = 0) to the lower's (x = 1). A charge's relaxation energy is its energy at the other's structure above its own minimum. Its phonon energy is from the cell's curvature along Q about that minimum, and its Huang–Rhys factor counts the phonons in its relaxation. A barrier on the curves is the least classical energy at which the two states meet, with the carrier at its band's edge. Tunnelling or a crossing off the line can make a real activation energy far lower, and a repulsive centre's field adds to it. Marcus's is (released − λ)²/4λ, for the mean relaxation energy λ, where the two are within twofold. A capture is inverted if it releases more than the final charge's relaxation energy. Light's energies are vertical ones, between the level and that band's edge. They're given where they lie in the gap and both charges keep the carrier on the defect, and don't show that it glows. A width is at half height, for a Gaussian. It takes one vibration along the line for all those in the cell, and so is narrower than they would give wherever soft and stiff ones both take part. A cross-section is for direct capture by many phonons alone, into one final structure, and is the coefficient over √(3kT/m), with the density-of-states mass. It leaves out capture through excited or hydrogen-like states, other vibrations, Auger capture and light, so a real one can be far larger. The carrier is taken to be in its band, though many oxides trap holes by themselves. A host's atom between the sites, with an empty site beside it, has sometimes just swung aside by about 1 Å, with its bonds whole. A small v is a vacancy.", "notes_with_values_in_HSE06_unless_they_name_another_method": ["Some of these results are doubtful; see the notes after them."], "band_gap_eV": {"HSE06": 3.21, "DD-r²SCAN": 3.69, "HISS": 4.06, "r²SCAN": 2.36}, "level_above_valence_band_eV": {"HSE06": 0.75, "DD-r²SCAN": 0.88, "HISS": 1.1, "r²SCAN": 0.1}, "distance_between_the_minima_u½Å": {"HSE06": 5.81, "DD-r²SCAN": 5.97, "HISS": 5.88, "r²SCAN": 5.42}, "longest_move_of_an_atom_Å": {"HSE06": 0.56, "DD-r²SCAN": 0.57, "HISS": 0.55, "r²SCAN": 0.52}, "part_of_each_relaxation_energy_from_ions_beyond_the_cell_eV": 0.14, "states": [{"charge": 5, "net_spin_μB": 0, "structure_in_HSE06": "One Ga lies 0.99 Å from a 4-fold site of N, with 4 N at 2.15 to 2.75 Å, 1 Si at 2.39 Å and 2 Ga at 2.54 Å. One Si lies between the sites, with 4 N at 1.73 to 1.76 Å and 4 Ga at 2.39 to 2.66 Å. A 4-fold site of Ga is empty, 1.33 Å from the Ga and 1.11 Å from the Si. Those two atoms are 2.39 Å apart. Of the host's other atoms, these have drawn apart: N–Ga from 1.95 to 2.61 Å.", "relaxation_energy_eV": {"HSE06": 0.72, "DD-r²SCAN": 0.73, "HISS": 0.8, "r²SCAN": 0.62}, "phonon_energy_meV": {"HSE06": 18, "DD-r²SCAN": 19, "HISS": 22, "r²SCAN": 16}, "Huang_Rhys_factor": {"HSE06": 34.0, "DD-r²SCAN": 33.0, "HISS": 32.0, "r²SCAN": 31.0}}, {"charge": 4, "net_spin_μB": 1, "structure_in_HSE06": "One Ga lies 0.65 Å from a 4-fold site of N, with 1 N at 2.04 Å, 3 Ga at 2.35 to 2.66 Å and 1 Si at 2.47 Å. One Si lies between the sites, with 4 N at 1.75 to 1.79 Å and 3 Ga at 2.47 to 2.60 Å. A 4-fold site of Ga is empty, 1.44 Å from the Ga and 1.03 Å from the Si. Those two atoms are 2.47 Å apart. Of the host's other atoms, these have drawn apart: N–Ga from 1.95 to 2.67 Å and Ga–N from 1.95 to 2.74 Å.", "relaxation_energy_eV": {"HSE06": 1.07, "DD-r²SCAN": 1.16, "HISS": 1.23, "r²SCAN": 1.01}, "phonon_energy_meV": {"HSE06": 20, "DD-r²SCAN": 21, "HISS": 24, "r²SCAN": 20}, "Huang_Rhys_factor": {"HSE06": 48.0, "DD-r²SCAN": 49.0, "HISS": 47.0, "r²SCAN": 44.0}}], "electron_capture": {"reaction": "Si_N(+5) + e⁻ → Si_N(+4)", "centre": "attractive", "energy_released_eV": {"HSE06": 2.46, "DD-r²SCAN": 2.81, "HISS": 2.96, "r²SCAN": 2.26}, "barrier_rests_on_an_extended_curve_in": "HSE06, DD-r²SCAN, HISS and r²SCAN", "Marcus's_barrier_eV": {"HSE06": 0.69, "DD-r²SCAN": 0.91, "HISS": 0.94, "r²SCAN": 0.64}, "emitted_light_eV": {"HSE06": 1.39, "DD-r²SCAN": 1.64, "HISS": 1.74, "r²SCAN": 1.25}, "absorbed_light_that_frees_the_carrier_eV": {"HSE06": 3.18, "DD-r²SCAN": 3.54, "HISS": 3.76}, "doubts_on_the_cross_section": "An attractive centre often captures much faster through its hydrogen-like states.", "direct_multiphonon_cross_section_at_300_K_cm²": {"HSE06": 2.7e-21, "DD-r²SCAN": 1.3e-23, "HISS": "under 1e-24", "r²SCAN": 5.1e-20}, "in_HSE06": {"coupling_eV_per_u½Å": 0.0065, "coupling_taken_at": "Si_N(+4)", "Sommerfeld_factor_at_300_K": 37.0, "coefficient_at_300_K_cm³_per_s": 7.1e-14, "cross_section_cm²": {"150 K": 6.4e-22, "450 K": 1.3e-20}, "its_activation_energy_near_300_K_eV": 0.08}}, "hole_capture": {"reaction": "Si_N(+4) + h⁺ → Si_N(+5)", "centre": "repulsive", "energy_released_eV": {"HSE06": 0.75, "DD-r²SCAN": 0.88, "HISS": 1.1, "r²SCAN": 0.1}, "barrier_on_the_curves_eV": {"HSE06": 0.0, "DD-r²SCAN": 0.02, "HISS": 0.08}, "Marcus's_barrier_eV": {"HSE06": 0.01, "DD-r²SCAN": 0.0, "HISS": 0.0, "r²SCAN": 0.16}, "emitted_light_eV": {"DD-r²SCAN": 0.15, "HISS": 0.3}, "absorbed_light_that_frees_the_carrier_eV": {"HSE06": 1.82, "DD-r²SCAN": 2.05, "HISS": 2.32, "r²SCAN": 1.12}, "no_cross_section": "No usable electron–phonon coupling was obtained."}, "agreement_between_methods": {"the_level_lies": {"in the gap's lower half": "HSE06, DD-r²SCAN, HISS and r²SCAN"}, "the_lower_barrier_on_the_curves_is": {"the hole's": "HSE06, DD-r²SCAN, HISS and r²SCAN"}, "the_electron's_capture_is": {"inverted": "HSE06, DD-r²SCAN, HISS and r²SCAN"}, "the_hole's_capture_is": {"inverted": "HSE06, DD-r²SCAN and HISS", "not inverted": "r²SCAN"}, "range_of_λ_among_the_hybrids_as_percent_of_its_mean": 12}, "atoms_in_HSE06": {"orbital_that_takes_the_carrier": "By Löwdin's projections at x = 0.4 and one k-point, which can make like atoms differ, it has 34% on Ga1 (mostly p), 16% on Ga2 (mostly p) and 7% on N5 (mostly p), and 5% on the half of the atoms that is furthest from the defect.", "bonds_and_near_distances_that_change_most_Å_from_+5_to_+4": ["N1–Ga1 2.149 → 2.893", "Ga5–Ga1 3.090 → 2.655", "Ga4–N1 2.415 → 2.015", "Ga3–N2 2.412 → 2.743", "Ga2–Ga1 2.543 → 2.352", "Ga3–Si1 2.656 → 2.796"], "columns": "atom | place at x = 0, in Å from the defect's middle | move to x = 1, in Å | moments at x = 0 and 1, in μB | Bader charges likewise", "nearest_atoms": ["Ga1 | -0.38 -0.22 1.15 | 0.51 -0.04 0.22 | 0.00 0.32 | 0.68 0.38", "Si1 | 0.23 0.13 -1.13 | -0.10 0.03 0.08 | 0.00 0.03 | 3.13 3.11", "N1 | -1.23 0.88 -0.49 | -0.15 0.12 -0.26 | 0.00 0.03 | -1.93 -1.95", "N2 | 0.15 -1.50 -0.49 | -0.01 0.09 0.18 | 0.00 0.00 | -1.94 -1.94", "N3 | 1.69 0.97 -0.74 | -0.04 0.02 0.03 | 0.00 0.02 | -1.96 -1.94", "N4 | 0.16 0.09 -2.89 | -0.02 -0.01 0.05 | 0.00 0.00 | -1.97 -1.95", "Ga2 | 0.19 -2.10 2.77 | -0.01 -0.04 0.03 | 0.00 0.18 | 1.53 1.38", "Ga3 | 0.14 -1.87 -2.87 | 0.01 0.05 -0.15 | 0.00 0.00 | 1.67 1.66", "Ga4 | -1.55 1.06 -2.87 | -0.06 0.04 0.13 | 0.00 0.01 | 1.67 1.69", "N5 | -1.43 -2.64 1.92 | -0.03 -0.09 0.05 | 0.00 0.06 | -1.65 -1.65", "Ga5 | 1.95 1.12 2.67 | -0.01 0.04 0.02 | 0.00 0.02 | 1.56 1.53", "N6 | 1.76 -2.68 1.94 | 0.02 -0.08 0.02 | 0.00 0.07 | -1.65 -1.66"]}, "curves_in_HSE06": {"columns": "x | Q in u½Å | the cell's energy in eV above its own minimum, of Si_N(+5) | of Si_N(+4). Brackets mark a point that the curve leaves out, as one charge's electrons are changing their state there or before it, and a dash one that wasn't obtained.", "points": ["-0.86 | -5.02 | 2.666 | –", "-0.70 | -4.08 | 1.460 | (2.946)", "-0.52 | -3.01 | 0.634 | (2.019)", "-0.40 | -2.30 | 0.317 | (1.617)", "0.00 | 0.00 | 0.000 | (0.927)", "0.20 | 1.16 | 0.040 | 0.698", "0.40 | 2.32 | 0.131 | 0.440", "0.60 | 3.49 | 0.248 | 0.215", "0.80 | 4.65 | 0.391 | 0.059", "1.00 | 5.81 | 0.575 | 0.000", "1.32 | 7.65 | 1.031 | 0.185", "1.56 | 9.04 | 1.616 | 0.640", "1.79 | 10.39 | 2.501 | 1.444", "2.01 | 11.67 | 3.759 | 2.653"]}, "host_crystal": {"primitive_cell_Å": ["3.1839 0.0000 0.0000", "-1.5920 2.7574 0.0000", "0.0000 0.0000 5.1846"], "supercell_matrix": [[3, -1, 1], [-2, -3, 2], [1, -2, -2]], "nearest_image_Å": 12.6, "means_over_directions_in_r²SCAN": {"optical_permittivity": 5.43, "static_permittivity": 9.95, "mean_longitudinal_optical_phonon_meV": 91}, "masses_of_one_band_and_valley_in_HSE06": {"electron": {"density_of_states": 0.2, "harmonic_mean": 0.2}, "hole": {"density_of_states": 1.4, "harmonic_mean": 0.51}}}, "notes_on_the_results": {"notes_with_values_in_HSE06_unless_they_name_another_method": ["In Si_N(+5), Si has left its site.", "In Si_N(+4), Si has left its site.", "The search for starts, in HSE06 or r²SCAN, met a state well under its own lowest Si_N(+4), at this charge or another, in which the host had rearranged further or another defect had formed. That state wasn't taken as a start.", "In Si_N(+4) an atom has taken another's site.", "When the search's Si_N(+4), which is 1.17 eV above the lowest, was given a hole, it relaxed to a state 1.56 eV above the lowest Si_N(+5).", "In HSE06, DD-r²SCAN, HISS and r²SCAN the charge correction of Si_N(+5) is large or fits poorly, so the level is less sure.", "In HSE06, DD-r²SCAN, HISS and r²SCAN the charge correction of Si_N(+4) is large or fits poorly, so the level is less sure.", "In HSE06, DD-r²SCAN, HISS and r²SCAN the carrier changes its orbital on the defect between the minima. The curves keep to one orbital, so barriers beyond that change are less sure."]}, "run_times": ["HSE06 relaxation and search for lower electronic states in our DFT code (156 atoms): 18 s on one H200.", "HSE06 relaxation and search for lower electronic states in our DFT code, 3 runs (156 atoms): 23 to 39 s each on one H100.", "HSE06 in our DFT code: both charges' relaxations, the points of both curves, and the searches for lower electronic states (156 atoms): 190 s on one H100.", "HSE06 relaxation of the perfect supercell, and band edges in the primitive cell, in our DFT code (156 atoms): 19 s on one H200.", "HSE06 electron–phonon couplings with the band edges in our DFT code (156 atoms): 141 s on one H100.", "DD-r²SCAN in our DFT code: both charges' relaxations, the points of both curves, and the searches for lower electronic states (156 atoms): 249 s on one H100.", "DD-r²SCAN relaxation of the perfect supercell, and band edges in the primitive cell, in our DFT code (156 atoms): 17 s on one H200.", "HISS in our DFT code: both charges' relaxations, the points of both curves, and the searches for lower electronic states (156 atoms): 281 s on one H100.", "HISS relaxation of the perfect supercell, and band edges in the primitive cell, in our DFT code (156 atoms): 28 s on one H200.", "r²SCAN in our DFT code: both charges' relaxations, the points of both curves, and the searches for lower electronic states (156 atoms): 1,006 s on 32 vCPUs (Intel Xeon).", "r²SCAN relaxation of the perfect supercell, and band edges in the primitive cell, in our DFT code (156 atoms): 12 s on one H200."]}